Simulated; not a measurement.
{"formula": "La6CoIn2Ga", "space_group": "R-3", "property": "altermagnetism and spin splitting", "method": {"name": "r²SCAN", "program": "our DFT code", "known_error": "Its classing of a given order agreed with a second analysis for all 137 antiferromagnets in our tests, so it is as sure as the calculated order and structure."}, "notes": ["The remaining notes are on the crystal's structure and ground state.", "r²SCAN puts the magnetic metals Cr, Fe and Co too low in energy beside many of their compounds, so one that has been made can seem unstable, most of all where that element is among its competing phases.", "r²SCAN can give a metal moments that are too large, or that the real one lacks, and can choose the wrong order."], "caution": "The crystal's structure or ground state is in some doubt; see the notes after the results.", "values": {"is_altermagnet": false, "largest_spin_moment_within_a_sphere_μB": 1.58}, "structure": {"cell": {"a": 9.096, "c": 12.25}, "sites": [["La", "18f", 0.0031, 0.3649, 0.7377], ["Co", "3a", 0, 0, 0], ["In", "6c", 0, 0, 0.2248], ["Ga", "3b", 0, 0, 0.5]], "relaxed_in": "r²SCAN", "starting_structure": "a calculated one from the Alexandria database"}, "ground_state": {"method": "r²SCAN", "program": "our DFT code", "energy_above_hull_meV_per_atom": 85, "magnetic_order": "antiferromagnetic"}, "repeats": [{"of": "an analysis of altermagnetism", "report": ["It gave no result. It was stopped before it finished."], "run_times": {"this_calculation": ["VASP, r²SCAN single point (20 atoms, 8 k-points, spin-polarised, light settings): 68 min on 16 vCPUs (Intel Xeon).", "VASP, r²SCAN single point, unfinished (20 atoms, 90 k-points, spin-polarised): 10 h on 32 vCPUs (AMD EPYC).", "Together these used 338 vCPU-hours."]}}], "notes_on_the_results": {"notes": ["In the calculated order, spins are opposed in 2/3 of the Co–Co pairs at 6.65 Å and in 2/3 at 9.10 Å. The real crystal's pattern can be another.", "It isn't an altermagnet, since a translation takes one spin's atoms to the other's, which makes the two spins' bands the same at every k-point. None of the orders that were searched is one.", "The remaining notes are on the crystal's structure and ground state.", "In its magnetic order, a distortion strains the crystal by up to 0.2%, which is averaged out in the structure that is given."]}}